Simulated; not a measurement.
{"formula": "Gd2MnCrO6", "space_group": "P2_1/c", "property": "magnetic ground state among collinear orders", "method": {"name": "r²SCAN+U (U = 1.7 eV on Mn and 1 eV on Cr)", "program": "dft", "known_error": "On oxides and halides with a U in our tests, it told rightly whether a magnet has a net moment or is an antiferromagnet in 158 of 184, missed measured ordered moments by 0.3 μB on average, and gave an order to 10 of 11 that really have none. Its competing phases and elements may have used any of our builds. Put on one zero, their energies agreed within 0.13 meV per atom in nine of ten, but about one magnetic run in fifty ended in another state."}, "notes": ["The moments are spins alone, and a site's is that within a sphere whose radius is about 0.4 of its atom's shortest bond.", "A label such as O1 counts that element's sites, in the structure's order.", "In our tests on oxides, the gap in r²SCAN with a U missed measured ones by 0.5 eV on average, and was about as often too wide as too narrow."], "caution": "Some of these results are doubtful; see the notes after them.", "structure": {"cell": {"a": 5.377, "b": 5.688, "c": 9.143, "beta": 125.44}, "sites": [["Gd", "4e", 0.233, 0.0672, 0.7496], ["Cr", "2a", 0, 0, 0], ["Mn", "2d", 0.5, 0, 0.5], ["O", "4e", 0.1413, 0.2004, 0.4502], ["O", "4e", 0.2469, 0.6893, 0.4476], ["O", "4e", 0.3564, 0.0327, 0.2556]], "relaxed_in": "r²SCAN+U (U = 1.7 eV on Mn and 1 eV on Cr)", "starting_structure": "a guess, made by putting other elements into a known structure and scaling its cell"}, "values": {"magnetic_order": "ferrimagnetic", "kind_of_order_is_decided_in_this_method": true, "net_moment_μB_per_formula_unit": 7.0, "magnetisation_T": 0.72, "site_moments_μB": {"Gd": 6.85, "Cr": -2.42, "Mn": -3.32, "O1": -0.04, "O2": -0.07}, "list_of_orders": [{"order": "the ground state's order (spins opposed in none of the Cr–Mn pairs at 3.72 Å, none at 3.91 Å, none of the Gd–Gd pairs at 3.80 Å and all of the Cr–Gd pairs at 3.09 Å)", "energy_meV_per_magnetic_atom": -14.3}, {"order": "spins opposed in half of the Cr–Mn pairs at 3.72 Å, half at 3.91 Å, none of the Gd–Gd pairs at 3.80 Å and all of the Cr–Gd pairs at 3.09 Å", "energy_meV_per_magnetic_atom": -11.6}, {"order": "spins opposed in none of the Cr–Mn pairs at 3.72 Å, none at 3.91 Å, half of the Gd–Gd pairs at 3.80 Å and 3/4 of the Cr–Gd pairs at 3.09 Å", "energy_meV_per_magnetic_atom": -11.2}, {"order": "Cr opposed to Gd and Mn (spins opposed in all of the Cr–Mn pairs at 3.72 Å, all at 3.91 Å, none of the Gd–Gd pairs at 3.80 Å and all of the Cr–Gd pairs at 3.09 Å)", "energy_meV_per_magnetic_atom": -8.6}, {"order": "Gd and Cr opposed to Mn (spins opposed in all of the Cr–Mn pairs at 3.72 Å, all at 3.91 Å, none of the Gd–Gd pairs at 3.80 Å and none of the Cr–Gd pairs at 3.09 Å)", "energy_meV_per_magnetic_atom": -5.5}, {"order": "parallel spins", "energy_meV_per_magnetic_atom": 0}]}, "ground_state": {"method": "r²SCAN+U", "program": "dft", "energy_above_hull_meV_per_atom": 23}, "notes_on_the_results": {"notes": ["By their coarse meshes of k-points, the list's energies can be several meV off.", "Spins are opposed in all of the Cr–Gd pairs at 3.09 Å and in all of the Gd–Mn pairs at 3.09 Å. The pairs of Cr and Mn spins that O bridges at over 140° are Cr–O–Mn at 3.72 Å (146°) and 3.91 Å (147 to 148°).", "This is the lowest state found from 49 collinear starts. The list's distances and energies, per Gd or Cr or Mn atom, are from rougher runs with fewer k-points, on the structure relaxed from parallel spins. With the full k-points, and relaxed only where that promised a gain, this state lies 14.3 meV per Gd or Cr or Mn atom below parallel spins. Relaxing this order promised next to no gain, so its structure is the one to which the parallel start relaxed. The list leaves out further states, from −10.4 up.", "The electrons with a U may settle in several states, and this is the lowest that a search found in this cell."]}}